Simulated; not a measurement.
{"formula": "CaAu6Si2", "space_group": "P4/mmm", "property": "Mössbauer parameters", "of": {"nucleus": "197Au"}, "method": {"name": "r²SCAN", "program": "dft", "known_error": "Those of linear gold(I) were 11 to 38% too small, and those of square-planar gold(III) up to 1.9 mm/s off, most of all where the measured one is near zero."}, "notes": ["Spin–orbit coupling is left out, which can move the gradients at and beside Au. In our tests it moved some heavy elements' by next to nothing, and Bi's in Bi₂Se₃ by over half.", "Where the asymmetry is near 1, the signs and Vzz's axis say little."], "values": {"sites": {"Au1": {"isomer_shift_mm_per_s": null, "quadrupole_splitting_mm_per_s": 0.49, "Vzz_1e21_V_per_m2": 4.61, "asymmetry": 0, "Vzz_axis": "along c"}, "Au2": {"isomer_shift_mm_per_s": null, "quadrupole_splitting_mm_per_s": 0.57, "Vzz_1e21_V_per_m2": 5.39, "asymmetry": 0, "Vzz_axis": "along c (towards a neighbouring Si)"}, "Au3": {"isomer_shift_mm_per_s": null, "quadrupole_splitting_mm_per_s": -1.17, "Vzz_1e21_V_per_m2": -9.64, "asymmetry": 0.95, "Vzz_axis": "at right angles to c"}}}, "structure": {"cell": {"a": 4.417, "c": 8.469}, "sites": [["Ca", "1a", 0, 0, 0], ["Au", "1b", 0, 0, 0.5], ["Au", "1d", 0.5, 0.5, 0.5], ["Au", "4i", 0, 0.5, 0.272], ["Si", "2h", 0.5, 0.5, 0.1397]], "relaxed_in": "r²SCAN", "starting_structure": "a calculated one from the Alexandria database"}, "ground_state": {"method": "r²SCAN", "program": "dft", "energy_above_hull_meV_per_atom": 2, "magnetic_order": "none"}, "notes_on_the_results": {"notes": ["The parameters are for atoms at rest. Velocities are for the γ ray of 77.3 keV. The splitting has the sign of eQVzz, for the ground level's tabulated quadrupole moment Q of +547 mb (Stone, IAEA, INDC(NDS)-0833, 2021). A site's number counts its element's sites in the structure's order.", "At Au1 the isomer shift comes out as −0.38 mm/s.", "At Au2 the isomer shift comes out as −0.33 mm/s.", "At Au3 the isomer shift comes out as +2.13 mm/s.", "By Löwdin's projections in the DFT code, Au1's d orbitals hold 9.82 electrons, and dxy + dx²−y² − (dxz + dyz)/2 − dz² is 0.00, with z along the axis of Vzz; Au2's d orbitals hold 9.75 electrons, and dxy + dx²−y² − (dxz + dyz)/2 − dz² is +0.04, with z along the axis of Vzz; Au3's d orbitals hold 9.66 electrons, and dxy + dx²−y² − (dxz + dyz)/2 − dz² is +0.08, with z along the axis of Vzz. These counts move charge from anions to cations, so they compare only between sites with like neighbours, and to about 0.03 electron. A positive imbalance makes Vzz more positive, but uneven p orbitals, which aren't counted, often outweigh it.", "The isomer shift is against a source in Pt, from the density at the nucleus by a straight line that is fitted to the measured shifts of 12 sites. It misses those by nearly a fifth of their range, so the shift isn't given as a value."]}, "run_times": {"this_property": ["r²SCAN single point with electric field gradients (9 atoms, 2,366 k-points): 96 s on 4 vCPUs (Intel Xeon).", "r²SCAN single point with electric field gradients on a coarser k-mesh as a check (9 atoms, 1,152 k-points): 22 s on 4 vCPUs (Intel Xeon).", "r²SCAN single point (9 atoms, 512 k-points): 21 s on 4 vCPUs (AMD EPYC).", "Together these used 9.3 vCPU-minutes."]}}